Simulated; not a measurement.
{"formula": "Sr2CaCl6", "space_group": "P4_2/mnm", "property": "spin–orbit splittings at the band edges", "method": {"name": "r²SCAN with spin–orbit coupling", "program": "dft", "known_error": "In our tests on 11 semiconductors with no atom heavier than tellurium, r²SCAN's split-off energies were typically 5% under the measured ones (in Carrier and Wei, arXiv:cond-mat/0403409), while its gaps are usually too narrow, and its spin splittings have had only one test against measurement (Sakano et al., arXiv:1205.3005)."}, "notes": ["The bands, and so the gap, were made self-consistent with spin–orbit coupling, with no atom moved.", "The crystal has an inversion, which with time reversal keeps every level twofold, so no band's spins are split.", "The remaining notes are on the crystal's structure and ground state.", "The gap of a halide in r²SCAN+rVV10 is typically 25 to 35% too narrow, by our tests."], "values": {"r²SCAN_gap_without_the_coupling_eV": 6.06, "r²SCAN_gap_with_the_coupling_eV": 6.05, "valence_top_at": "Γ", "conduction_bottom_at": "Γ", "valence_spin_splitting_meV": 0, "valence_spin_splitting_coefficient_α_eV_Å": 0, "conduction_spin_splitting_meV": 0, "conduction_spin_splitting_coefficient_α_eV_Å": 0}, "structure": {"cell": {"a": 6.568, "c": 13.038}, "sites": [["Sr", "4e", 0, 0, 0.3334], ["Ca", "2a", 0, 0, 0], ["Cl", "4f", 0.2949, 0.2949, 0], ["Cl", "8j", 0.308, 0.308, 0.3407]], "relaxed_in": "r²SCAN+rVV10", "starting_structure": "a calculated one from the Alexandria database"}, "ground_state": {"method": "r²SCAN+rVV10", "program": "dft", "energy_above_hull_meV_per_atom": 60, "magnetic_order": "none"}, "notes_on_the_results": {"notes": ["Without the coupling, neither edge is a threefold level that lies clear of the other bands, so no split-off energy is given."]}, "run_times": {"this_property": ["r²SCAN single point, 2 runs (18 atoms): 24 s (64 k-points) and 28 s (16 k-points) on 4 vCPUs (Intel Xeon).", "r²SCAN single point with band energies (18 atoms, 16 k-points, bands at 30 k-points): 20 s on 16 vCPUs (Intel Xeon).", "r²SCAN single point with band energies (18 atoms, 16 k-points, bands at 3 k-points): 14 s on 4 vCPUs (Intel Xeon).", "r²SCAN+SOC single point with band energies (18 atoms, 16 k-points, with a search for the band edges over many further k-points): 97 s on 16 vCPUs (Intel Xeon).", "Together these used 36 vCPU-minutes."]}}